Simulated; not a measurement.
{"formula": "Ca2CuIrO6", "space_group": "P-1", "property": "orbital make-up of the electronic states", "method": {"name": "r²SCAN+U (U = 3 eV on Cu), with Löwdin's projections of the states", "program": "our DFT code", "known_error": "In our tests on eleven compounds of Cr to Ni, VASP's U, which acts on other orbitals than our DFT code's, gave the d states 1 to 9 points more of the valence edge, in one made the lowest empty state another band's, and moved the d states' centre up by up to 0.4 eV and the anion's p down by up to 0.6 in the five where those were compared, while another choice of orbitals often changes a share by 10 to 60% of itself."}, "notes": ["Our DFT code projects the states on free atoms' orbitals, made orthogonal by Löwdin's method, and our own script averages over energy, so counts and shares are approximate.", "A shell's centre is the mean energy of the middle 80% of its filled states, over all its element's atoms, and its marks are the means around their 10% and 90% points. Its count includes its share of the bonds, so a formally empty shell has one too.", "What a shell has below the lowest energy that is counted, as in the 2s bands of N, O and F, is left out, so its count can be short.", "Energies are from the valence-band top, and states are counted down to −12 eV. A shell may have gaps between its marks, so its centre is a mean and needn't be a level. Weight in a distant band can pull a mark far out, and the centre too.", "The U lowers the filled states of the shell that it acts on and raises the empty ones, so these figures depend on its size.", "The shares of the highest filled and the lowest empty state are means over any states that are degenerate with them. Those within 0.3 eV can differ, since a flatter band nearby can outweigh that state.", "The rest of the states lies in shells that aren't named, such as most elements' outer s, or in no orbital, as between the atoms. Most metals' empty p shells aren't projected on, so their neighbours' counts and shares take in part of that weight.", "The empty d shell of Ca is projected on for the shares, and not for the counts.", "The d shell of Ca is wide enough to take in part of the neighbours' states, so its weight in the filled states can be too high.", "These states are calculated without spin–orbit coupling, which would split Ir 5d.", "The remaining notes are on the crystal's structure and ground state.", "With spin–orbit coupling a gap in r²SCAN+U is usually too narrow, so it needn't be nearer the real one than the gap without.", "The magnetic orders were compared without spin–orbit coupling, which is strong on Ir, and can change which is lowest.", "r²SCAN+U can choose the wrong magnetic order, or give one to a crystal that really has none.", "Where Cu is beyond divalent, the gap and the moments can be false: r²SCAN with a U gave both to LaCuO₃, whose films are paramagnetic metals (Wang et al., arXiv:2504.07369, 2025).", "With a U, an order of the d orbitals can distort a crystal far more than it really does."], "caution": "The crystal's structure or ground state is in some doubt; see the notes after the results.", "structure": {"cell": {"a": 5.459, "b": 5.732, "c": 7.419, "alpha": 90.16, "beta": 90.24, "gamma": 95.73}, "sites": [["Ca", "2i", 0.0005, 0.5667, 0.7518], ["Ca", "2i", 0.478, 0.9345, 0.2504], ["Cu", "1a", 0, 0, 0], ["Cu", "1h", 0.5, 0.5, 0.5], ["Ir", "1b", 0, 0, 0.5], ["Ir", "1e", 0.5, 0.5, 0], ["O", "2i", 0.1029, 0.9688, 0.7494], ["O", "2i", 0.1599, 0.7263, 0.4456], ["O", "2i", 0.2214, 0.6703, 0.0438], ["O", "2i", 0.3058, 0.1913, 0.4494], ["O", "2i", 0.31, 0.2038, 0.0542], ["O", "2i", 0.4008, 0.459, 0.7501]], "relaxed_in": "r²SCAN+U (U = 3 eV on Cu)", "starting_structure": "a calculated one from the Materials Project"}, "values": {"filled_shells": {"Cu 3d": {"electrons_per_atom": 9.2, "centre_eV": -3.94, "lower_mark_eV": -5.9, "upper_mark_eV": -1.8}, "Ir 5d": {"electrons_per_atom": 6.1, "centre_eV": -5.27, "lower_mark_eV": -7.0, "upper_mark_eV": -0.6}, "O 2p": {"electrons_per_atom": 5.1, "centre_eV": -3.14, "lower_mark_eV": -6.4, "upper_mark_eV": -1.0}}, "shares_within_0.3_eV_of_the_valence_band_top_percent": {"O 2p": 62, "Ir 5d": 31, "Cu 3d": 2, "Ca 3d": 2, "the rest": 3}, "shares_within_0.3_eV_of_the_conduction_band_bottom_percent": {"Ir 5d": 48, "O 2p": 44, "Ca 3d": 3, "Cu 3d": 1, "the rest": 4}, "shares_of_the_highest_filled_state_percent": {"O 2p": 64, "Ir 5d": 30, "Cu 3d": 3, "Ca 3d": 2, "the rest": 2}, "shares_of_the_lowest_empty_state_percent": {"Ir 5d": 52, "O 2p": 41, "Ca 3d": 3, "the rest": 4}}, "ground_state": {"method": "r²SCAN+U", "program": "our DFT code", "energy_above_hull_meV_per_atom": 0, "magnetic_order": "antiferromagnetic"}, "notes_on_the_results": {"notes": ["The remaining notes are on the crystal's structure and ground state.", "The crystal's relaxation began in space group P2_1/c with 20 atoms in the primitive cell, and didn't keep that symmetry.", "The electrons with a U may settle in several states, and this is the lowest that a search found in this cell.", "The ground state's band edges weren't searched for again with spin–orbit coupling, so its gap with that may be too wide.", "The crystal has moments on Ir, which has no U, and in our tests on such compounds the gap in r²SCAN+U was typically a third of HSE06's."]}, "run_times": {"this_property": ["Our DFT code, r²SCAN+U single point with density of states, 2 runs (40 atoms, 4×4×4 k-mesh, 448-point k-mesh for the density of states, spin-polarised): 4.4 to 5.2 min each on 16 vCPUs (AMD EPYC).", "Of these, the runs added for the analysis of the shells (methods run: r²SCAN+U) used 70 vCPU-minutes.", "Of these, the runs added for the analysis of the band edges (methods run: r²SCAN+U) used 84 vCPU-minutes.", "A calculation may also rest on runs that weren't added for it."]}}